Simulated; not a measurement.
{"formula": "As2S3", "space_group": "P2_1/c", "property": "point defect", "of": {"defect": "Se on As's site", "site": ["As", "4e", 0.0992, 0.3075, 0.2342]}, "method": {"name": "HSE06 supercell at one k-point, with the atoms held where r²SCAN+rVV10 left them after a search in PBEsol, and corrected for its size", "program": "VASP 6.6.1, with our DFT code for the band gap and the permittivities, and pydefect 0.10.1 for the correction", "known_error": "Twenty donors' levels were 0.13 eV from measured ones on average, but the eight deeper than 0.1 eV were 0.3 off and the worst 1.2."}, "notes": ["Only the nearest neighbours are listed, so longer bonds may be left out.", "The remaining notes are on the crystal's structure and ground state.", "The gap in r²SCAN+rVV10 is typically 20 to 30% too narrow, by our tests."], "caution": "Some of these results are doubtful; see the notes after them.", "values": {"host_band_gap_eV": 2.72, "stable_charges": [1, 0, -1], "transition_levels": [{"charges": "+1/0", "above_valence_band_eV": 1.31, "below_conduction_band_eV": 1.41}, {"charges": "0/-1", "above_valence_band_eV": 1.36, "below_conduction_band_eV": 1.36}]}, "structure": {"cell": {"a": 4.28, "b": 9.634, "c": 12.196, "beta": 110.07}, "sites": [["As", "4e", 0.0992, 0.3075, 0.2342], ["As", "4e", 0.3762, 0.179, 0.0129], ["S", "4e", 0.0569, 0.7061, 0.1224], ["S", "4e", 0.1672, 0.1028, 0.1517], ["S", "4e", 0.3865, 0.6222, 0.9007]], "relaxed_in": "r²SCAN+rVV10", "starting_structure": "a measured one from the Crystallography Open Database"}, "ground_state": {"method": "r²SCAN+rVV10", "program": "our DFT code", "energy_above_hull_meV_per_atom": 0, "magnetic_order": "none"}, "notes_on_the_results": {"notes": ["Charges from +1 to −1 were calculated, in a supercell of 60 atoms whose images lie 9.6 Å apart. There, at one mean-value k-point, away from Γ, VASP relaxed ten defect structures with PBEsol, and then, with r²SCAN+rVV10, the best at each charge that the defect held. A relaxation stops, often at its first step in the second functional, once it is predicted to gain under 4 meV more in the first or 8 meV in the second, and that gain is counted. One that runs out of steps may have up to 50 meV left. The size correction (after Kumagai and Oba) uses a static permittivity of 5.7 to 12.7 by axis. Of two sites it is on the one that is lowest at a charge of +1, by 0.03 eV in PBEsol. Its other charges were started only there, and on another site its levels may differ.", "VASP then ran HSE06 on three of the defect's structures and on the perfect cell, with the atoms held. Those are the states that were stable in r²SCAN or might become so, and the hybrid hasn't tested any other charge. The valence-band top is the perfect cell's highest level, moved by r²SCAN's step from its k-point to the true top, and the gap of 2.7 eV is HSE06's by our DFT code.", "As the Fermi level rises through the gap, the defect's charge goes from +1 to 0, then −1. (+1/0) lies 1.31 eV above the valence-band top and 1.41 eV below the conduction-band bottom. (0/−1) lies 1.36 eV above the valence-band top and 1.36 eV below the conduction-band bottom.", "Counting from the valence-band top, the study from r²SCAN+rVV10's energies, in the same gap, has (+1/0) at 1.20 eV; (0/−1) at 1.46 eV.", "At a charge of +1, it has 3 S at 2.24 Å, where As had 3 S at 2.27 to 2.29 Å. At a charge of 0, with one unpaired electron and 81% of the atoms' spin on one S and one Se, it has 2 S at 2.18 to 2.26 Å, where As had 3 S at 2.27 to 2.29 Å. At a charge of −1, it has 3 S at 2.21 to 2.64 Å, where As had 3 S at 2.27 to 2.29 Å, and lies 1.3 Å off the site, and 3 S atoms have moved 0.6 to 0.9 Å off their sites.", "The charge 0 is stable by only 0.03 eV, which is within this method's error, so it may not be stable at all. HSE06 often makes so wide a gap too narrow, by a few tenths of an eV or, in the widest, by over 2 eV, so levels may lie further from one edge or both than is given, and one just inside the true gap may be missed."]}, "run_times": {"this_property": ["Our DFT code, r²SCAN single point (20 atoms, 20 k-points): 9 s on 4 vCPUs (AMD EPYC).", "Our DFT code, r²SCAN single point (20 atoms, 84 k-points): 10 s on 16 vCPUs (AMD EPYC).", "Our DFT code, r²SCAN single point with band energies, 4 runs (20 atoms): from 6 s (20 k-points, bands at 37 k-points) to 14 s (20 k-points, bands at 72 k-points) on 16 vCPUs (AMD EPYC), summing to 38 s.", "Our DFT code, HSE06 single point with band energies (20 atoms, 24 k-points, bands at 1 k-point): 3.0 min on 16 vCPUs (AMD EPYC).", "Our DFT code, r²SCAN DFPT Γ-point phonons, permittivity and Born charges with their ground state (20 atoms, 45 k-points, 45-point k-mesh for the density and further k-points of its own for the field's response): 2.1 min on 16 vCPUs (AMD EPYC).", "pydefect, finite-size charge corrections, 11 runs: 2 to 3 s each on 4 vCPUs, summing to 27 s.", "Its runs, timed or not, include those on the perfect crystal, and the semilocal search for the defect's structures."]}}